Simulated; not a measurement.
{"material": "amorphous SiO₂/largely crystalline HfO₂ with an oxide layer of 50% Ce and 50% Ti", "family": "dipole layers between amorphous silica and largely crystalline hafnia", "design": {"dopant": "Ti", "codopant": "Ce", "share": 50}, "added_cations_1e14_per_cm2": {"Ce": 3.63, "Ti": 3.63}, "method": "Learned potentials made this structure. NEP89 quenched the two films, and PET-MAD relaxed them, and then, with every mass set to 25 u, melted the middle of the stack at 5000 K, held it at 3200 K for 4.5 ps, cooled it to 1400 K in 9 ps and then to 100 K, and relaxed it. r²SCAN at 500 eV (PAW, Γ point, dipole correction) then relaxed it for up to 12 steps, towards 0.12 eV/Å. Atoms tagged 0 stayed where the potentials put them, and those tagged 2 moved as one body. The undoped stacks' and crystalline oxides' values were calculated beforehand in the DFT code, with the same PAW files. A threshold shift is the vacuum step of a blank, which is the same stack with a layer of HfO₂, less this stack's.", "check_against_measurements": "This method missed its check: for six elements, differences between mean shifts were 0.32 V off, where 0.25 was allowed and predicting no change gives 0.44. That supports a large change's direction, and not its size. The other quantities are unchecked. No measured shift was compared for Ce. Measured with Ti alone, in other stacks: about +0.25 V for 1 nm of its oxide (Maeng et al., Applied Physics Letters 96, 082905, 2010).", "limits": "There is no silicon channel, gate metal or fixed charge, and the layer was put at the interface by hand. The potentials have no explicit long-range electrostatics. PET-MAD's energies favour large dipoles more than r²SCAN's do, so it probably exaggerates differences between layers. The slab's free faces can set its gap. The melt's height is fixed by an assumed volume for each oxide, which the added thickness mostly repeats.", "note": "This is one small glass. Its step scatters from glass to glass by 0.6 to 1.2 V, depending on the layer, so only the mean of many is a prediction. A state's shares are as the DFT code divides it among the atoms, and another division would give other shares.", "zero_of_the_shifts": "The blank only adds HfO₂ to HfO₂, which should shift nothing, yet its vacuum step lies 0.26 ± 0.05 V from that of the stack with no layer, for an unknown cause. So the zero of these shifts is unsure by about that much, and those from the blank were mostly more negative than the measured ones.", "threshold_shift_of_all_cells_V": {"mean": -0.348, "standard_error": 0.055, "cells": 124, "mean_from_the_stack_with_no_layer": -0.085}, "r2SCAN": {"vacuum_step_hafnia_less_silica_eV": -1.564, "slab_gap_eV": 1.721, "highest_filled_state_shares": {"O": 0.9, "Si": 0.0, "Hf": 0.01, "Ce": 0.08, "Ti": 0.01}, "lowest_empty_state_shares": {"O": 0.04, "Si": 0.0, "Hf": 0.0, "Ce": 0.96, "Ti": 0.0}, "threshold_shift_V": -0.08, "largest_force_left_eV_per_angstrom": 0.089, "dopants": {"Ce": {"effective_coordination_number": 5.07, "oxygen_bond_angstrom": 2.222, "share_of_its_oxygens_on_Si": 0.16, "share_of_its_oxygens_on_Hf": 0.68}, "Ti": {"effective_coordination_number": 4.3, "oxygen_bond_angstrom": 1.866, "share_of_its_oxygens_on_Si": 0.13, "share_of_its_oxygens_on_Hf": 0.53}}, "Si_O_Si_bridges": 44, "oxygens_on_one_Si": 8, "O_O_bonds": 0}, "structure_from_the_learned_potentials": {"cell_angstrom": [10.5, 10.5, 29.0], "elements": "O Si Si O O Si Si O O Si O O Si O O O O O Si O O O O O O O O O Si O O Si O O O Si Si O O O Si O O O Si O O Si O O Si Si Si O Si O O O O Si O O Si Si Si O Si Si O O O O O O Hf O Hf Hf O O O O Hf Hf O Hf O O O O O O Hf Hf O O Hf Hf O O Hf O O Hf Hf O O O O Hf Hf O O Hf O O Hf O O O O O Hf O O Hf O Hf O Hf O O O O Hf O O O Hf O O O O Hf O O O O Ce Ti O O O Ce O Ti O Ce O O O O O Ti Ti O O Ce", "tags": "011101000001011010001111010101010000000011110111101000111001010111011001112211222121221112221211221122122221111211211122121212111222221211221121111111111111111111111111", "positions_angstrom": [[0.079, 10.281, 7.522], [7.561, 2.669, 11.466], [7.265, 6.589, 9.861], [0.863, 3.655, 9.677], [1.404, 2.57, 7.318], [6.781, 3.616, 8.898], [5.028, 10.358, 6.886], [2.867, 2.865, 5.208], [10.083, 4.404, 7.542], [9.795, 4.608, 5.93], [2.537, 8.238, 8.291], [7.84, 2.839, 9.871], [1.362, 2.436, 5.697], [8.851, 6.88, 9.998], [2.048, 5.573, 14.496], [9.0, 10.304, 5.363], [6.374, 7.767, 9.184], [5.268, 10.115, 8.466], [1.043, 3.939, 8.118], [8.203, 4.44, 5.579], [0.212, 8.844, 9.87], [6.768, 6.492, 11.395], [1.039, 1.836, 11.586], [10.029, 7.657, 12.264], [4.459, 1.349, 6.583], [4.328, 10.499, 11.997], [0.972, 0.906, 5.306], [6.553, 9.975, 10.747], [0.024, 10.211, 5.885], [0.805, 4.357, 12.232], [4.045, 9.175, 6.354], [4.344, 4.171, 10.558], [6.815, 3.069, 7.362], [0.403, 8.743, 5.363], [2.076, 5.134, 7.723], [9.358, 0.05, 8.574], [3.682, 5.298, 7.945], [0.218, 3.483, 5.17], [10.279, 6.094, 5.481], [7.656, 1.917, 5.244], [5.902, 0.248, 12.01], [9.816, 6.184, 14.307], [7.543, 4.106, 12.175], [3.054, 3.332, 11.008], [0.621, 7.326, 6.104], [3.939, 5.382, 9.538], [6.239, 1.841, 11.835], [6.59, 9.381, 9.261], [8.214, 9.408, 8.94], [2.228, 7.192, 5.893], [9.955, 7.744, 13.89], [4.264, 2.882, 6.054], [7.805, 0.562, 6.108], [8.265, 0.832, 7.653], [10.133, 1.043, 11.445], [5.376, 3.291, 9.663], [7.039, 5.225, 8.992], [6.435, 10.212, 6.104], [4.238, 3.925, 7.312], [6.429, 5.278, 12.395], [4.31, 6.599, 7.192], [0.985, 6.654, 10.097], [3.308, 7.849, 6.902], [1.456, 3.366, 11.148], [1.129, 7.819, 8.93], [9.836, 0.858, 9.88], [7.058, 3.302, 5.792], [10.167, 7.475, 10.704], [4.04, 9.144, 14.749], [5.545, 3.432, 5.175], [0.199, 7.421, 7.688], [8.819, 1.823, 12.123], [9.528, 7.322, 20.193], [4.297, 7.205, 20.133], [4.165, 3.779, 22.304], [0.283, 3.782, 23.779], [0.1, 9.064, 19.684], [3.062, 7.075, 18.297], [5.58, 5.534, 21.821], [3.051, 5.529, 22.016], [2.725, 0.278, 23.827], [4.759, 2.414, 17.984], [6.828, 2.028, 23.405], [0.308, 5.741, 19.665], [8.302, 5.529, 22.017], [6.829, 9.027, 23.405], [6.99, 5.422, 18.077], [9.592, 0.277, 20.242], [6.835, 7.262, 19.793], [7.974, 7.277, 23.828], [5.534, 3.782, 23.777], [5.578, 2.032, 21.819], [3.153, 3.668, 18.29], [1.58, 9.026, 23.406], [2.616, 3.08, 16.48], [9.891, 2.457, 17.778], [1.579, 5.528, 23.407], [4.166, 7.279, 22.306], [1.874, 5.288, 18.523], [7.229, 1.957, 18.31], [1.579, 2.028, 23.405], [0.284, 0.282, 23.778], [2.022, 2.591, 19.456], [9.416, 3.779, 22.305], [9.416, 7.28, 22.305], [0.283, 7.283, 23.781], [0.329, 2.033, 21.821], [3.355, 1.756, 13.917], [6.898, 9.179, 18.128], [8.618, 0.118, 13.9], [5.716, 5.508, 19.714], [3.052, 9.028, 22.017], [0.788, 8.402, 14.585], [8.336, 3.871, 18.49], [7.975, 0.277, 23.827], [2.103, 7.83, 16.687], [5.541, 8.917, 19.588], [4.409, 3.79, 20.168], [2.724, 7.276, 23.829], [3.051, 2.03, 22.016], [9.722, 8.629, 17.896], [8.301, 9.029, 22.017], [2.783, 7.433, 14.748], [2.725, 3.778, 23.83], [1.529, 7.576, 19.547], [9.415, 0.28, 22.304], [4.919, 0.297, 20.103], [5.728, 2.15, 19.695], [8.765, 8.721, 14.393], [4.164, 0.279, 22.304], [5.533, 0.283, 23.777], [0.33, 5.533, 21.822], [8.301, 2.03, 22.015], [5.533, 7.282, 23.78], [8.074, 7.377, 18.158], [0.33, 9.032, 21.821], [6.73, 10.266, 13.322], [7.753, 1.432, 15.298], [6.83, 5.528, 23.406], [5.58, 9.032, 21.822], [1.068, 0.043, 18.643], [9.46, 5.65, 18.212], [7.975, 3.778, 23.829], [0.274, 1.845, 19.546], [6.982, 3.847, 20.023], [2.378, 0.348, 15.805], [6.438, 5.737, 13.908], [2.634, 8.284, 12.881], [0.798, 9.744, 16.532], [3.608, 1.819, 15.647], [7.165, 7.289, 16.347], [5.322, 3.234, 15.629], [10.344, 3.416, 14.904], [6.059, 5.356, 15.937], [7.912, 3.615, 16.45], [6.386, 2.057, 16.541], [10.034, 0.691, 15.377], [5.628, 8.945, 16.079], [4.397, 5.448, 18.093], [4.338, 8.659, 17.99], [4.49, 6.831, 15.745], [5.258, 0.674, 16.129], [10.201, 10.37, 12.537], [0.527, 4.844, 13.989], [9.361, 2.393, 15.968], [9.833, 3.778, 20.065], [4.981, 4.72, 11.923], [2.646, 10.29, 13.204]]}, "structure_after_r2SCAN": {"cell_angstrom": [10.5, 10.5, 29.0], "elements": "O Si Si O O Si Si O O Si O O Si O O O O O Si O O O O O O O O O Si O O Si O O O Si Si O O O Si O O O Si O O Si O O Si Si Si O Si O O O O Si O O Si Si Si O Si Si O O O O O O Hf O Hf Hf O O O O Hf Hf O Hf O O O O O O Hf Hf O O Hf Hf O O Hf O O Hf Hf O O O O Hf Hf O O Hf O O Hf O O O O O Hf O O Hf O Hf O Hf O O O O Hf O O O Hf O O O O Hf O O O O Ce Ti O O O Ce O Ti O Ce O O O O O Ti Ti O O Ce", "tags": "011101000001011010001111010101010000000011110111101000111001010111011001112211222121221112221211221122122221111211211122121212111222221211221121111111111111111111111111", "positions_angstrom": [[0.079, 10.281, 7.522], [7.555, 2.614, 11.463], [7.264, 6.565, 9.857], [0.862, 3.632, 9.673], [1.404, 2.57, 7.318], [6.786, 3.594, 8.902], [5.028, 10.358, 6.886], [2.867, 2.865, 5.208], [10.083, 4.404, 7.542], [9.795, 4.608, 5.93], [2.537, 8.238, 8.291], [7.834, 2.793, 9.868], [1.362, 2.436, 5.697], [8.846, 6.864, 9.998], [2.038, 5.412, 14.513], [9.0, 10.304, 5.363], [6.381, 7.741, 9.167], [5.268, 10.115, 8.466], [1.043, 3.939, 8.118], [8.203, 4.44, 5.579], [0.23, 8.811, 9.888], [6.76, 6.451, 11.388], [1.044, 1.784, 11.569], [10.051, 7.585, 12.253], [4.459, 1.349, 6.583], [4.324, 10.426, 12.044], [0.972, 0.906, 5.306], [6.541, 9.919, 10.746], [0.024, 10.211, 5.885], [0.799, 4.284, 12.235], [4.045, 9.175, 6.354], [4.34, 4.147, 10.547], [6.815, 3.069, 7.362], [0.403, 8.743, 5.363], [2.076, 5.134, 7.723], [9.358, 0.05, 8.574], [3.682, 5.298, 7.945], [0.218, 3.483, 5.17], [10.279, 6.094, 5.481], [7.656, 1.917, 5.244], [5.896, 0.184, 12.014], [9.835, 6.098, 14.299], [7.531, 4.055, 12.164], [3.056, 3.295, 10.99], [0.621, 7.326, 6.104], [3.946, 5.369, 9.539], [6.238, 1.777, 11.832], [6.59, 9.356, 9.251], [8.214, 9.403, 8.931], [2.228, 7.192, 5.893], [9.965, 7.653, 13.871], [4.264, 2.882, 6.054], [7.805, 0.562, 6.108], [8.265, 0.832, 7.653], [10.131, 1.004, 11.455], [5.379, 3.27, 9.661], [7.053, 5.198, 8.992], [6.435, 10.212, 6.104], [4.238, 3.925, 7.312], [6.425, 5.234, 12.388], [4.31, 6.599, 7.192], [0.987, 6.606, 10.072], [3.308, 7.849, 6.902], [1.46, 3.313, 11.135], [1.136, 7.795, 8.931], [9.832, 0.827, 9.892], [7.058, 3.302, 5.792], [10.179, 7.427, 10.689], [3.885, 9.062, 14.801], [5.545, 3.432, 5.175], [0.199, 7.421, 7.688], [8.82, 1.78, 12.131], [9.353, 7.209, 20.192], [4.133, 7.076, 20.147], [4.003, 3.658, 22.313], [0.121, 3.661, 23.787], [-0.06, 8.95, 19.694], [2.913, 6.932, 18.341], [5.418, 5.413, 21.83], [2.888, 5.408, 22.025], [2.562, 0.156, 23.836], [4.624, 2.295, 17.974], [6.666, 1.907, 23.413], [0.152, 5.629, 19.679], [8.14, 5.408, 22.025], [6.667, 8.906, 23.413], [6.855, 5.292, 18.087], [9.434, 0.158, 20.249], [6.674, 7.124, 19.812], [7.812, 7.156, 23.837], [5.371, 3.661, 23.785], [5.415, 1.911, 21.828], [3.016, 3.547, 18.288], [1.417, 8.905, 23.415], [2.511, 3.017, 16.459], [9.774, 2.336, 17.8], [1.417, 5.407, 23.416], [4.004, 7.158, 22.314], [1.739, 5.155, 18.587], [7.094, 1.848, 18.317], [1.417, 1.907, 23.413], [0.121, 0.16, 23.786], [1.891, 2.427, 19.425], [9.254, 3.658, 22.313], [9.253, 7.159, 22.313], [0.12, 7.162, 23.789], [0.166, 1.912, 21.83], [3.227, 1.642, 13.944], [6.787, 9.08, 18.19], [8.611, 0.023, 13.902], [5.562, 5.376, 19.718], [2.889, 8.907, 22.025], [0.797, 8.328, 14.555], [8.195, 3.745, 18.508], [7.812, 0.156, 23.836], [2.023, 7.659, 16.685], [5.396, 8.793, 19.608], [4.251, 3.669, 20.167], [2.562, 7.154, 23.838], [2.888, 1.909, 22.024], [9.596, 8.508, 17.894], [8.139, 8.908, 22.025], [2.73, 7.285, 14.733], [2.563, 3.657, 23.839], [1.358, 7.457, 19.548], [9.253, 0.158, 22.312], [4.768, 0.176, 20.101], [5.572, 2.026, 19.69], [8.773, 8.629, 14.369], [4.002, 0.158, 22.312], [5.37, 0.162, 23.786], [0.168, 5.412, 21.831], [8.139, 1.909, 22.023], [5.37, 7.161, 23.789], [7.946, 7.263, 18.199], [0.167, 8.911, 21.829], [6.73, 10.192, 13.316], [7.697, 1.299, 15.324], [6.668, 5.407, 23.415], [5.418, 8.911, 21.83], [0.929, -0.095, 18.668], [9.327, 5.528, 18.221], [7.813, 3.657, 23.838], [0.136, 1.724, 19.568], [6.83, 3.725, 20.035], [2.305, 0.258, 15.917], [6.444, 5.664, 13.912], [2.648, 8.105, 12.858], [0.734, 9.598, 16.564], [3.503, 1.722, 15.664], [7.073, 7.2, 16.379], [5.248, 3.127, 15.629], [10.268, 3.304, 14.909], [5.997, 5.235, 15.933], [7.822, 3.5, 16.454], [6.305, 1.938, 16.524], [9.987, 0.574, 15.401], [5.498, 8.824, 16.117], [4.256, 5.333, 18.078], [4.228, 8.506, 17.998], [4.458, 6.734, 15.69], [5.181, 0.557, 16.11], [10.2, 10.315, 12.534], [0.506, 4.716, 13.997], [9.289, 2.28, 15.987], [9.68, 3.656, 20.074], [4.973, 4.682, 11.922], [2.595, 10.134, 13.188]]}, "run_times": ["melt and quench of 2 cells with the learned potential PET-MAD, 64 runs (168 atoms): 2,435 to 5,540 s each on 4 vCPUs (AMD EPYC, Intel Xeon).", "r²SCAN relaxation, 128 runs (168 atoms): 388 to 6,854 s each on 16 vCPUs (AMD EPYC, Intel Xeon).", "HSE06 single point, 3 runs (168 atoms): 588 to 840 s each on 16 vCPUs (AMD EPYC)."]}